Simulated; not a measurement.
{"formula": "GeN2", "space_group": "Pa-3", "property": "Seebeck coefficient against doping and temperature", "of": {"carriers": "holes"}, "method": {"name": "Boltzmann equation at a constant relaxation time, on HSE06's bands with spin–orbit coupling, as our own script fitted them to its levels and r²SCAN's", "program": "The DFT code and BoltzTraP2 26.3.1"}, "notes": ["BoltzTraP2 interpolated the bands from 293 k-points that symmetry leaves distinct, and misses further points near the edges by about 2 meV.", "Each mass is that of one parabolic band with as many holes and the same conductivity or Seebeck coefficient.", "While one sign of carrier conducts, the coefficient depends on how the relaxation time changes with energy, and not on its length. The second set of values has scattering in proportion to the density of states, which in doped crystals missed measurements by more, nearly always falling short, and sometimes had the wrong sign.", "The highest power factor is sought among the dopings of 10¹⁷ to 10²¹ per cm³ that give the coefficient the carriers' own sign, and leave the Fermi level within 0.5 eV of the gap.", "Doping only moves the Fermi level in the static crystal's bands, which is crude at 10²¹ per cm³. Phonon drag and polarons are left out, and whether the crystal can be so doped or so heated isn't calculated.", "The remaining notes are on the crystal's structure and ground state.", "The gap in r²SCAN is typically 20 to 30% too narrow, by our tests."], "caution": "Some of these results are doubtful; see the notes after them.", "values": {"net_doping_per_cm3": [1e+18, 1e+19, 1e+20, 1e+21], "seebeck_coefficient_microvolt_per_K": {"300 K": [587, 389, 197, 53], "600 K": [666, 468, 272, 100], "900 K": [714, 516, 319, 136]}, "seebeck_coefficient_with_scattering_by_density_of_states_microvolt_per_K": {"300 K": [550, 354, 167, 38], "600 K": [632, 434, 240, 74], "900 K": [678, 480, 284, 105]}, "conductivity_over_relaxation_time_1e18_per_ohm_m_s": {"300 K": [0.053, 0.53, 5.3, 50], "600 K": [0.052, 0.52, 5.2, 50], "900 K": [0.051, 0.51, 5.0, 49]}, "fermi_level_below_the_valence_band_top_eV": {"300 K": [-0.11, -0.05, 0.02, 0.18], "600 K": [-0.28, -0.16, -0.03, 0.17], "900 K": [-0.46, -0.28, -0.1, 0.15]}, "conductivity_mass_in_electron_masses": {"300 K": [0.53, 0.53, 0.53, 0.56], "600 K": [0.54, 0.54, 0.54, 0.57], "900 K": [0.56, 0.56, 0.56, 0.58]}, "seebeck_mass_in_electron_masses": {"300 K": [2.1, 2.1, 2.0, 1.8], "600 K": [1.9, 1.9, 1.9, 1.8], "900 K": [1.8, 1.8, 1.8, 1.8]}, "highest_power_factor_over_relaxation_time_1e10_W_per_m_K2_s": {"300 K": 22, "600 K": 53, "900 K": 90}, "doping_at_that_power_factor_per_cm3": {"300 K": 2e+20, "600 K": 5e+20, "900 K": 9e+20}, "seebeck_coefficient_at_that_power_factor_microvolt_per_K": {"300 K": 149, "600 K": 148, "900 K": 147}, "gap_of_these_bands_eV": 3.85}, "structure": {"cell": {"a": 4.678}, "sites": [["Ge", "4a", 0, 0, 0], ["N", "8c", 0.4103, 0.4103, 0.4103]], "relaxed_in": "r²SCAN", "starting_structure": "a calculated one from the Open Quantum Materials Database"}, "ground_state": {"method": "r²SCAN", "program": "dft", "energy_above_hull_meV_per_atom": 325, "magnetic_order": "none"}, "notes_on_the_results": {"notes": ["The bands are r²SCAN's, corrected by a fit to HSE06's own levels at 52 k-points. Near the edges the fit misses a point that is left out of it by about 1 meV, on average.", "The bands have a gap of 3.85 eV, against a gap of 2.97 eV in r²SCAN with spin–orbit coupling.", "Within 0.3 eV of their top, the valence bands have maxima at Γ (one valley, shared by 2 bands)."], "on_the_method": {"known_error": "In our only tests with gaps over 1 eV in r²SCAN, on three oxides and TiCoSb, whose gaps reach 2.2 eV, it fell short of all 14 measured coefficients, typically by a third."}}, "run_times": {"this_property": ["r²SCAN+SOC single point with band energies, 3 runs (12 atoms, 5×5×5 k-mesh): from 7 s (bands at 35 k-points) to 15 s (bands at 142 k-points) on 16 vCPUs (AMD EPYC), summing to 37 s.", "r²SCAN+SOC single point with band energies, 3 runs (12 atoms, 5×5×5 k-mesh): from 12 s (bands at 6 k-points) to 14 s (bands at 11 k-points) on 4 vCPUs (AMD EPYC), summing to 39 s.", "Gaussian-process model of a hybrid's correction to the bands, 3 runs: 1 to 2 s each on 4 vCPUs, summing to 4 s.", "HSE06+SOC single point with band energies, 2 runs (12 atoms, 32 k-points, light settings): 58 s (bands at 20 k-points) and 66 s (bands at 26 k-points) on 16 vCPUs (AMD EPYC).", "BoltzTraP2, band interpolation and Boltzmann transport (12 atoms, 9 bands, 293 irreducible k-points): 16 s on 4 vCPUs (Intel Xeon).", "BoltzTraP2, band interpolation and search for valleys (12 atoms, 9 bands, 293 irreducible k-points): 13 s on 4 vCPUs (Intel Xeon).", "Together these used 48 vCPU-minutes."]}}